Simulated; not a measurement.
{"formula": "La5BiAs4", "space_group": "R-3m", "property": "relaxed structure and formation energy", "method": {"name": "r²SCAN+rVV10", "program": "dft"}, "notes": ["A learned potential took the relaxation's first steps, and DFT finished it. No distortion of lower symmetry was looked for, except any that an order of spins or orbitals brings, so the crystal may be unstable against one.", "The values with spin–orbit coupling rest on a further run, with no atom moved. All the others leave it out.", "The hull is built from a list of measured and predicted phases of these elements, in the same method. Most of those were relaxed by a learned potential and then loosely by DFT, which in a few left the potential's cell as it was.", "Without spin–orbit coupling, which lowers free atoms of Tl, Pb, Bi and Po, the cohesive energy is too high.", "The states at the Fermi level are averaged over about 0.1 eV.", "A label such as La1 counts that element's sites, in the structure's order.", "The formation energy is relative to double hcp La, rhombohedral Bi and grey As.", "Our list of phases has no other structure of this formula, so none was compared."], "values": {"formation_energy_eV_per_atom": -1.714, "energy_above_hull_meV_per_atom": 14, "cohesive_energy_eV_per_atom": 5.31, "band_gap_eV": 0.0, "states_at_fermi_level_per_eV_per_atom": 0.12, "unenhanced_sommerfeld_coefficient_mJ_per_K2_per_mol_of_atoms": 0.29, "density_g_per_cm3": 6.51, "volume_Å3_per_atom": 30.7, "magnetic_order": "none", "formation_energy_with_spin_orbit_eV_per_atom": -1.719, "band_gap_with_spin_orbit_eV": 0.0, "states_at_fermi_level_with_spin_orbit_per_eV_per_atom": 0.16, "dimensions_of_bonding": 3, "is_polar": false, "nearest_neighbours_Å": {"La–As": 3.09, "La–Bi": 3.27}, "neighbours": {"La1": "6 As at 3.10 Å [LaAs₆ octahedron]", "La2": "3 As at 3.09 Å and 3 Bi at 3.27 Å", "La3": "6 As (3 at 3.10 and 3 at 3.11 Å) [LaAs₆ octahedron]", "Bi": "6 La at 3.27 Å [octahedron, angles 85 to 95°]", "As1": "6 La (3 at 3.09 and 3 at 3.11 Å)", "As2": "6 La at 3.10 Å"}, "lowest_mixture_of_other_formulas": [{"formula": "LaAs", "space_group": "Fm-3m", "share_of_atoms": 0.8, "formation_energy_eV_per_atom": -1.834, "structure_is_from": "the Materials Project"}, {"formula": "LaBi", "space_group": "Fm-3m", "share_of_atoms": 0.2, "formation_energy_eV_per_atom": -1.305, "structure_is_from": "the Materials Project"}], "energy_above_that_mixture_meV_per_atom": 14}, "structure": {"cell": {"a": 4.417, "c": 54.516}, "sites": [["La", "3a", 0, 0, 0], ["La", "6c", 0, 0, 0.2042], ["La", "6c", 0, 0, 0.398], ["Bi", "3b", 0, 0, 0.5], ["As", "6c", 0, 0, 0.0973], ["As", "6c", 0, 0, 0.3009]], "relaxed_in": "r²SCAN+rVV10", "before_relaxation": {"source": "a calculated one, made by putting other elements into a structure from the Materials Project or the Crystallography Open Database and relaxing it with the learned potential PET-OMat", "space_group": "R-3m", "cell": {"a": 4.434, "c": 54.619}, "sites": [["La", "3a", 0, 0, 0], ["La", "6c", 0, 0, 0.2052], ["La", "6c", 0, 0, 0.3975], ["Bi", "3b", 0, 0, 0.5], ["As", "6c", 0, 0, 0.0971], ["As", "6c", 0, 0, 0.301]]}}, "notes_on_the_results": {"notes": ["Through their 6 As, La1 and La3 each share edges with 12 La, and corners with 6 La (La–As–La 179 to 180°). Through its 3 As, La2 shares edges with 3 La, and corners with 9 La (La–As–La 91 to 179°). That count leaves out Bi.", "No lower state came from starting with parallel spins.", "It has no gap, as the valence and conduction bands overlap, by at least 0.34 eV.", "With spin–orbit coupling it has no gap, as the valence and conduction bands overlap by at least 0.56 eV. Without it there is none, as they overlap by at least 0.34 eV. The two overlaps come from different k-points, so a change in them needn't all be the coupling's."], "on_the_method": {"known_error": "On compounds with a large volume per atom in our tests, it missed measured formation enthalpies by 0.06 eV per atom and volumes by 1.7% on average. Its competing phases and elements may have used any of our builds. Put on one zero, their energies agreed within 0.13 meV per atom in nine of ten, but about one magnetic run in fifty ended in another state."}}, "run_times": {"relaxation_and_ground_state": ["The learned potential PET-MAD, first guess at the structure, which DFT may not use (10 atoms): 15 s on 4 vCPUs (AMD EPYC).", "r²SCAN+rVV10 single point, 4 runs (10 atoms): from 14 s (49 k-points, spin-polarised) to 20 s (128 k-points, spin-polarised, light settings) on 4 vCPUs (AMD EPYC), summing to 64 s.", "r²SCAN+rVV10 single point (10 atoms, 361 k-points): 8 s on 16 vCPUs (AMD EPYC).", "r²SCAN+rVV10 relaxation (10 atoms, 169 k-points, 5 steps): 12 s on 16 vCPUs (AMD EPYC).", "r²SCAN+rVV10 single point with band energies, 3 runs (10 atoms, 196 k-points): from 9 s (bands at 21 k-points) to 29 s (bands at 280 k-points) on 16 vCPUs (AMD EPYC), summing to 50 s.", "r²SCAN+rVV10 single point with density of states (10 atoms, 100 k-points, 800-point k-mesh for the density of states): 14 s on 16 vCPUs (AMD EPYC).", "r²SCAN+rVV10+SOC single point with density of states (10 atoms, 100 k-points, 800-point k-mesh for the density of states): 31 s on 16 vCPUs (AMD EPYC).", "r²SCAN+rVV10+SOC single point with band energies (10 atoms, 100 k-points, bands at 10 k-points): 13 s on 16 vCPUs (AMD EPYC).", "Together these used 39 vCPU-minutes."]}}